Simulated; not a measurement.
{"formula": "KGdP2O7·2H2O", "space_group": "P2_1/c", "property": "orbital make-up of the electronic states", "method": {"name": "r²SCAN, with Löwdin's projections of the states", "program": "our DFT code", "known_error": "In our tests on 61 crystals, our DFT code and VASP agreed within 0.05 eV on a centre and 1 point on a share nine times in ten, but another choice of orbitals often changes a share by 10 to 60% of itself, and typically moves a centre by 0.1 eV, or by 0.3 for an early metal's d and 0.7 for a metal's p."}, "notes": ["Our DFT code projects the states on free atoms' orbitals, made orthogonal by Löwdin's method, and our own script averages over energy, so counts and shares are approximate.", "A shell's centre is the mean energy of the middle 80% of its filled states, over all its element's atoms, and its marks are the means around their 10% and 90% points. Its count includes its share of the bonds, so a formally empty shell has one too.", "What a shell has below the lowest energy that is counted, as in the 2s bands of N, O and F, is left out, so its count can be short.", "r²SCAN puts Gd's filled 4f states about 3 eV too high, and its empty ones too low.", "Energies are from the valence-band top, and states are counted down to −12 eV, or −17 for K 3p. A shell may have gaps between its marks, so its centre is a mean and needn't be a level. Weight in a distant band can pull a mark far out, and the centre too.", "The shares of the highest filled and the lowest empty state are means over any states that are degenerate with them. Those within 0.3 eV can differ, since a flatter band nearby can outweigh that state.", "The rest of the states lies in shells that aren't named, such as most elements' outer s, or in no orbital, as between the atoms. Most metals' empty p shells aren't projected on, so their neighbours' counts and shares take in part of that weight.", "The d shell of Gd is wide enough to take in part of the neighbours' states, so its weight in the filled states can be too high.", "These states are calculated without spin–orbit coupling, which would split Gd 4f.", "The remaining notes are on the crystal's structure and ground state.", "The gap in r²SCAN is typically 20 to 30% too narrow, by our tests.", "r²SCAN can choose the wrong magnetic order, or give one to a crystal that really has none."], "caution": "The crystal's structure or ground state is in some doubt; see the notes after the results.", "values": {"filled_shells": {"K 3p": {"electrons_per_atom": 6.0, "centre_eV": -11.01, "lower_mark_eV": -11.1, "upper_mark_eV": -11.0}, "Gd 5d": {"electrons_per_atom": 1.1, "centre_eV": -3.39, "lower_mark_eV": -6.1, "upper_mark_eV": -0.9}, "Gd 4f": {"electrons_per_atom": 7.1, "centre_eV": -2.02, "lower_mark_eV": -2.4, "upper_mark_eV": -1.5}, "H 1s": {"electrons_per_atom": 0.4, "centre_eV": -6.7, "lower_mark_eV": -7.5, "upper_mark_eV": -3.9}, "P 3p": {"electrons_per_atom": 1.1, "centre_eV": -4.86, "lower_mark_eV": -8.0, "upper_mark_eV": -2.3}, "O 2p": {"electrons_per_atom": 5.0, "centre_eV": -2.72, "lower_mark_eV": -6.5, "upper_mark_eV": -0.6}}, "shares_within_0.3_eV_of_the_valence_band_top_percent": {"O 2p": 96, "Gd 4f": 1, "Gd 5d": 1, "the rest": 1}, "shares_within_0.3_eV_of_the_conduction_band_bottom_percent": {"Gd 4f": 98, "O 2p": 1, "the rest": 1}, "shares_of_the_highest_filled_state_percent": {"O 2p": 97, "Gd 4f": 1, "the rest": 1}, "shares_of_the_lowest_empty_state_percent": {"Gd 4f": 98, "the rest": 1}, "other_spins_edge_below_the_valence_band_top_eV": 0.04, "other_spins_edge_above_the_conduction_band_bottom_eV": 0.61, "top_and_bottom_have_opposite_spins": true}, "structure": {"cell": {"a": 7.76, "b": 10.51, "c": 10.229, "beta": 93.01}, "sites": [["K", "4e", 0.2514, 0.2213, 0.1512], ["Gd", "4e", 0.2518, 0.6187, 0.3316], ["H", "4e", 0.1566, 0.6052, 0.0423], ["H", "4e", 0.291, 0.0076, 0.5441], ["H", "4e", 0.4219, 0.0776, 0.368], ["H", "4e", 0.4629, 0.192, 0.4577], ["P", "4e", 0.0316, 0.654, 0.6236], ["P", "4e", 0.3921, 0.6045, 0.6668], ["O", "4e", 0.0414, 0.7357, 0.2187], ["O", "4e", 0.0609, 0.6958, 0.4842], ["O", "4e", 0.1306, 0.0758, 0.8652], ["O", "4e", 0.1912, 0.5587, 0.666], ["O", "4e", 0.2259, 0.5497, 0.0991], ["O", "4e", 0.3772, 0.1252, 0.441], ["O", "4e", 0.4147, 0.7123, 0.765], ["O", "4e", 0.4253, 0.6461, 0.528], ["O", "4e", 0.4894, 0.014, 0.2122]], "relaxed_in": "r²SCAN", "starting_structure": "a calculated one from the Materials Project"}, "ground_state": {"method": "r²SCAN", "program": "our DFT code", "energy_above_hull_meV_per_atom": 21, "magnetic_order": "ferromagnetic", "kind_of_order_is_decided_in_this_method": false}, "notes_on_the_results": {"notes": ["The highest energy at which K 3p holds most of the states is −10.94 eV, and the next band begins 1.70 eV above that.", "The remaining notes are on the crystal's structure and ground state.", "Learned potentials relaxed some other structures of this formula and put them higher, and DFT didn't calculate them, so one may still be lower.", "The magnetic order is undecided, since the lowest states are too close to rank with confidence."]}, "run_times": {"this_property": ["Our DFT code, r²SCAN single point with density of states (68 atoms, 36 k-points, 252-point k-mesh for the density of states, spin-polarised): 6.3 min on 16 vCPUs (AMD EPYC)."]}}